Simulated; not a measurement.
{"formula": "AgFeO2", "space_group": "P6_3/mmc", "property": "surface energy and band edges", "of": {"face": "(1 0 -1 1)", "terminations": ["O, with Ag (out of AgO) at 0.43 Å and Fe at 0.65 Å beneath it as cut", "O (out of AgO), with Fe at 1.07 Å beneath it as cut"]}, "method": {"name": "r²SCAN+U (U = 2.5 eV on Fe) on a slab, with HSE06 for the band edges that are marked so", "program": "dft"}, "notes": ["The cut isn't flat, but goes round some atoms.", "The slab's two sides differ, so its energy and stress are their means, and any pair of numbers is in the order of the terminations.", "With a U, the d or f electrons at a face may have several states, and no other was sought.", "The slab is bare and stoichiometric. A learned potential (PET-OMat) chose its cut and starting positions, from which r²SCAN+U relaxed it, with its middle held.", "The remaining notes are on the crystal's structure and ground state.", "In our tests on oxides, the gap in r²SCAN with a U missed measured ones by 0.5 eV on average, and was about as often too wide as too narrow.", "r²SCAN+U can choose the wrong magnetic order, or give one to a crystal that really has none."], "caution": "Some of these results are doubtful; see the notes after them.", "structure": {"cell": {"a": 3.043, "c": 12.448}, "sites": [["Ag", "2c", "1/3", "2/3", 0.25], ["Fe", "2a", 0, 0, 0], ["O", "4f", "1/3", "2/3", 0.0823]], "relaxed_in": "r²SCAN+U (U = 2.5 eV on Fe)", "starting_structure": "a calculated one from the Materials Project", "slab": {"atoms": 192, "thickness_A": 15.5, "surface_cell": {"a": 12.19, "b": 12.81, "gamma": 83.2}}}, "values": {"mean_surface_energy_J_per_m2": null, "ionisation_energy_eV": null, "electron_affinity_eV": null}, "ground_state": {"method": "r²SCAN+U", "program": "dft", "energy_above_hull_meV_per_atom": 0, "magnetic_order": "antiferromagnetic"}, "notes_on_the_results": {"notes": ["The slab, or the cell that it's set against, may not have kept the crystal's state of spins and orbitals, since the slab has under a quarter of that cell's gap. So its figures are unreliable, and none is given as a value.", "The cut breaks 10.3 Fe–O (2.03 Å) and 2.6 Ag–O (2.08 to 2.09 Å) bonds per nm², besides 10.3 Ag–Ag (3.04 to 3.05 Å) contacts, for the two new faces together.", "The remaining notes are on the crystal's structure and ground state.", "In its magnetic order, a distortion strains the crystal by up to 0.2%, which is averaged out in the structure that is given."], "on_the_method": {"known_error": "None applies, since it gives no value."}}, "run_times": {"this_property": ["The learned potential PET-OMat, first guess at the structure, which DFT may not use (32 atoms): 10 s on 4 vCPUs (Intel Xeon).", "The learned potential PET-OMat, screening and relaxations of candidate slabs, 6 runs: from 12 s (at most 96 atoms) to 5.0 min (at most 170 atoms, 5 faces) on 16 vCPUs, summing to 12 min.", "r²SCAN+U relaxation in a fixed cell, 10 runs (spin-polarised, cell with vacuum): from 39 s (32 atoms, 12 k-points, 5 steps) to 15 min (192 atoms, 4 k-points, 7 steps) on 16 vCPUs (AMD EPYC), summing to 59 min.", "r²SCAN+U single point, 18 runs (spin-polarised): from 16 s (32 atoms, 42 k-points) to 9.7 min (128 atoms, 9 k-points, cell with vacuum) on 16 vCPUs (AMD EPYC), summing to 49 min.", "r²SCAN+U single point (32 atoms, 4 k-points, spin-polarised, cell with vacuum): 31 s on 4 vCPUs (AMD EPYC).", "r²SCAN+U single point (192 atoms, 9 k-points, spin-polarised, cell with vacuum): 11 min on 32 vCPUs (AMD EPYC).", "r²SCAN+U single point with band energies, 4 runs (spin-polarised, cell with vacuum): from 2.6 min (64 atoms, 14 k-points, bands at 23 k-points) to 17 min (192 atoms, 4 k-points, bands at 12 k-points) on 16 vCPUs (AMD EPYC), summing to 43 min.", "r²SCAN+U single point with band energies (32 atoms, 24 k-points, bands at 1 k-point, spin-polarised): 40 s on 4 vCPUs (Intel Xeon).", "r²SCAN+U single point with band energies (192 atoms, 9 k-points, bands at 14 k-points, spin-polarised, cell with vacuum): 19 min on 32 vCPUs (AMD EPYC).", "HSE06 single point with band energies (32 atoms, 24 k-points, bands at 6 k-points, spin-polarised): 95 s on 32 vCPUs (AMD EPYC).", "HSE06 single point, 4 runs (spin-polarised, cell with vacuum): from 71 s (32 atoms, 4 k-points) to 8.9 min (128 atoms, 2 k-points) on 16 vCPUs (AMD EPYC), summing to 23 min.", "HSE06 single point (128 atoms, 4 k-points, spin-polarised, cell with vacuum): 21 min on 32 vCPUs (Intel Xeon).", "Together these used 77 vCPU-hours.", "These runs were for 5 cuts of its faces together."]}}